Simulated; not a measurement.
{"formula": "Er2YbS4", "space_group": "Pnma", "property": "electric field gradients and quadrupole couplings", "method": {"name": "r²SCAN", "program": "our DFT code", "known_error": "In our tests on 74 crystals, none a known magnet or with a U, 83 quadrupole couplings lay typically 10% from the measured ones, but small ones can be far off, and in four salts with nearly degenerate d orbitals Fe's Mössbauer splittings were mostly 1.6 to 3 times too large."}, "notes": ["The gradients are for atoms at rest. Vzz is the tensor's principal value of largest size. A coupling is the size of eQVzz/h, for the isotope's tabulated quadrupole moment Q (Stone, IAEA, INDC(NDS)-0833, 2021). A site's number counts its element's sites in the structure's order.", "Spin–orbit coupling is left out, which can move the gradients at and beside Yb. In our tests it moved some heavy elements' by next to nothing, and Bi's in Bi₂Se₃ by over half.", "The gradients are those of the magnetic state, whose order, uneven filling of the orbitals or slight distortion can give a site a gradient or an asymmetry that the structure's symmetry forbids. Where it makes a site's atoms differ, the largest is given. An NQR line leaves out the hyperfine field of that order, which would split it.", "In our tests on five metals of lanthanides with 4f in the core, each relaxed in both codes, our DFT code's and VASP's gradients at atoms other than the lanthanide and Pt differed by up to a quarter, and small ones and their asymmetries by more.", "Any hyperfine field from the 4f moments of Er is left out.", "The remaining notes are on the crystal's structure and ground state.", "Er is calculated as trivalent, with its 4f electrons held in the core, so their moment and levels are left out. Its PAW file is pslibrary's, regenerated with an added f projector that was set by agreement with VASP.", "r²SCAN binds trivalent Yb too weakly, by about 0.6 eV for each Yb atom beyond its usual error, and divalent YbCl₂ by 0.4, in our tests against measurement.", "The ground state's values with spin–orbit coupling are our DFT code's without it, plus the changes that VASP finds in r²SCAN, since our DFT code can't add it with our PAW files that hold 4f electrons in the core."], "caution": "Some of these results are doubtful; see the notes after them.", "values": {"sites": {"Er1": {"Vzz_1e21_V_per_m2": null}, "Er2": {"Vzz_1e21_V_per_m2": null}, "Yb": {"Vzz_1e21_V_per_m2": null}, "S1": {"Vzz_1e21_V_per_m2": -1.8, "asymmetry": 0.26, "Vzz_axis": "along b", "isotope": "33S", "quadrupole_coupling_size_MHz": 3.01, "highest_NQR_line_MHz": 1.52}, "S2": {"Vzz_1e21_V_per_m2": -1.13, "asymmetry": 0.77, "Vzz_axis": "at 64° to its shortest bond (to Er)", "isotope": "33S", "quadrupole_coupling_size_MHz": 1.9, "highest_NQR_line_MHz": 1.04}, "S3": {"Vzz_1e21_V_per_m2": -1.97, "asymmetry": 0.01, "Vzz_axis": "towards a neighbouring Er", "isotope": "33S", "quadrupole_coupling_size_MHz": 3.3, "highest_NQR_line_MHz": 1.65}, "S4": {"Vzz_1e21_V_per_m2": -1.34, "asymmetry": 0.34, "Vzz_axis": "towards a neighbouring Yb", "isotope": "33S", "quadrupole_coupling_size_MHz": 2.26, "highest_NQR_line_MHz": 1.15}}}, "structure": {"cell": {"a": 12.796, "b": 3.832, "c": 12.935}, "sites": [["Er", "4c", 0.1086, 0.25, 0.0814], ["Er", "4c", 0.1462, 0.25, 0.702], ["Yb", "4c", 0.3695, 0.25, 0.9167], ["S", "4c", 0.0331, 0.25, 0.8813], ["S", "4c", 0.2165, 0.25, 0.2637], ["S", "4c", 0.2548, 0.25, 0.5233], ["S", "4c", 0.472, 0.25, 0.1157]], "relaxed_in": "r²SCAN", "starting_structure": "a calculated one from the Materials Project"}, "ground_state": {"method": "r²SCAN", "program": "our DFT code", "energy_above_hull_meV_per_atom": 0, "magnetic_order_without_the_4f_moments_of_Er": "ferromagnetic", "kind_of_order_is_decided_in_this_method": false}, "notes_on_the_results": {"notes": ["In 10²¹ V/m², Vzz comes out as +6.3 (asymmetry 0.26) at Er1 and +1.86 (asymmetry 0.55) at Er2. That isn't given as a value, since the 4f electrons are frozen as a round shell, which leaves out their own gradient.", "In 10²¹ V/m², Vzz comes out as −3.7 (asymmetry 0.88) at Yb. That isn't given as a value, since the f shell may be partly filled, and this calculation can't be relied on for which of its orbitals are filled.", "By Löwdin's projections, S1's p orbital along the axis of Vzz holds 1.62 electrons, and the two across it 1.59 each on average; S3's p orbital along the axis of Vzz holds 1.60 electrons, and the two across it 1.57 each on average; S4's p orbital along the axis of Vzz holds 1.61 electrons, and the two across it 1.57 each on average. These counts move charge from anions to cations, so they compare only between sites with like neighbours, and to about 0.03 electron. In our tests an imbalance of under 0.2 electron followed the gradient poorly.", "Where the asymmetry is near 1, Vzz's sign and axis say little.", "The remaining notes are on the crystal's structure and ground state.", "The magnetic order is undecided, since no order with opposed spins was tried. DFT often gives a metal weak moments, outside its 4f shells, that the real one lacks, so this one's may not be real. In the real crystal, ordered 4f spins can induce such weak moments, and set their order.", "r²SCAN puts ytterbium's filled 4f states too high, which often closes a gap, and then makes its magnetic order unreliable. In that functional the crystal's electrons nearly fill whole bands, so the real one may well be a semiconductor.", "Spin–orbit coupling takes the ground state's density of states at the Fermi level from 0.35 to 0.74 per eV per atom. So large a change may come from a sharp peak, and is then unreliable.", "Its moment on Yb probably comes from its 4f states lying too high, since divalent Yb has none."]}, "run_times": {"this_property": ["Our DFT code, r²SCAN single point with electric field gradients, 2 runs (28 atoms, spin-polarised): 2.0 min (96 k-points) and 2.7 min (162 k-points) on 16 vCPUs (AMD EPYC).", "Our DFT code, r²SCAN single point (28 atoms, 144 k-points, spin-polarised): 3.3 min on 16 vCPUs (AMD EPYC).", "Together these used 2.1 vCPU-hours."]}}